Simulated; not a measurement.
{"formula": "C18H12FeN5O3", "space_group": "P2_1", "property": "magnetic ground state among collinear orders", "method": {"name": "r²SCAN+rVV10", "program": "dft", "known_error": "On insulators without a U in our tests, it told rightly whether a magnet has a net moment or is an antiferromagnet in 124 of 135, missed measured ordered moments by 0.4 μB on average, and gave an order to 9 of 22 that really have none. Its competing phases and elements may have used any of our builds. Put on one zero, their energies agreed within 0.13 meV per atom in nine of ten, but about one magnetic run in fifty ended in another state."}, "notes": ["The moments are spins alone, and a site's is that within a sphere whose radius is about 0.4 of its atom's shortest bond.", "A label such as O1 counts that element's sites, in the structure's order.", "Without a U, the gap in r²SCAN+rVV10 of a compound with moments on an open d shell can be several times too narrow."], "caution": "Some of these results are doubtful; see the notes after them.", "structure": {"cell": {"a": 6.842, "b": 12.518, "c": 8.927, "beta": 95.46}, "sites": [["Fe", "2a", 0.1689, -0.0007, 0.015], ["C", "2a", -0.0038, 0.1367, 0.7502], ["C", "2a", 0.0398, 0.5731, 0.5035], ["C", "2a", 0.0338, 0.9755, 0.5498], ["C", "2a", 0.0595, 0.6546, 0.401], ["C", "2a", 0.0891, 0.9641, 0.7021], ["C", "2a", 0.1651, 0.8606, 0.7664], ["C", "2a", 0.216, 0.2367, 0.0882], ["C", "2a", 0.2769, 0.3206, 0.183], ["C", "2a", 0.3016, 0.7901, 0.0093], ["C", "2a", 0.3178, 0.6819, 0.976], ["C", "2a", 0.3527, 0.1136, 0.2591], ["C", "2a", 0.3768, 0.8296, 0.1522], ["C", "2a", 0.3766, 0.299, 0.3222], ["C", "2a", 0.4107, 0.6139, 0.0839], ["C", "2a", 0.4064, 0.9996, 0.2885], ["C", "2a", 0.4167, 0.193, 0.3593], ["C", "2a", 0.4752, 0.761, 0.2569], ["C", "2a", 0.4901, 0.653, 0.2223], ["O", "2a", 0.1045, 0.4124, 0.8232], ["O", "2a", 0.1759, 0.7803, 0.6881], ["O", "2a", 0.5012, 0.9711, 0.4059], ["N", "2a", 0.0382, 0.4727, 0.9068], ["N", "2a", 0.0732, 0.0442, 0.8022], ["N", "2a", 0.2167, 0.8703, 0.9161], ["N", "2a", 0.2499, 0.1347, 0.1253], ["N", "2a", 0.3422, 0.9385, 0.1683], ["H", "2a", 0.0264, 0.6979, 0.168], ["H", "2a", 0.0486, 0.9077, 0.4765], ["H", "2a", 0.0844, 0.5859, 0.6218], ["H", "2a", 0.12, 0.7309, 0.4384], ["H", "2a", 0.1405, 0.2524, -0.0212], ["H", "2a", 0.2447, 0.4017, 0.1466], ["H", "2a", 0.2595, 0.6526, 0.8671], ["H", "2a", 0.4224, 0.5296, 0.0578], ["H", "2a", 0.4252, 0.363, 0.3988], ["H", "2a", 0.4382, 0.099, 0.6947], ["H", "2a", 0.4623, 0.2932, 0.6371], ["H", "2a", 0.5021, 0.1695, 0.4623]], "relaxed_in": "r²SCAN+rVV10", "starting_structure": "a measured one from the Crystallography Open Database"}, "values": {"magnetic_order": "ferromagnetic", "kind_of_order_is_decided_in_this_method": false, "net_moment_μB_per_formula_unit": 1.0, "magnetisation_T": 0.031, "site_moments_μB": {"Fe": 0.93, "O1": -0.05, "N1": -0.04}, "list_of_orders": [{"order": "parallel spins", "energy_meV_per_magnetic_atom": 0}, {"order": "no moments", "energy_meV_per_magnetic_atom": 475}, {"order": "spins opposed in all of the Fe–Fe pairs at 6.67 Å, none at 6.84 Å and none at 8.93 Å (2.8 μB on Fe)", "energy_meV_per_magnetic_atom": 1061}, {"order": "spins opposed in all of the Fe–Fe pairs at 6.67 Å, all at 6.84 Å and none at 8.93 Å (2.8 μB on Fe)", "energy_meV_per_magnetic_atom": 1061}]}, "ground_state": {"method": "r²SCAN+rVV10", "program": "dft", "energy_above_hull_meV_per_atom": 259}, "notes_on_the_results": {"notes": ["By their coarse meshes of k-points, the list's energies can be several meV off.", "The magnetic order is undecided, since the lowest states are too close to rank with confidence. One of them has opposed spins and no net moment, and the values are for another.", "This is the lowest state found from 13 collinear starts. The list's distances and energies, per Fe, are from rougher runs with fewer k-points, on the structure relaxed from parallel spins. With the full k-points, and relaxed only where that promised a gain, the best other state (spins opposed in none of the pairs at 6.67 Å, all at 6.84 Å and none at 8.93 Å) lies within 0.1 meV per Fe of it. The list leaves out further states, from +1061 up. In the list, the state at +475 is a metal."]}}